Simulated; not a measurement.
{"formula": "K2MnS2", "space_group": "Ibam", "property": "magnetic ground state among collinear orders", "method": {"name": "r²SCAN+rVV10", "program": "dft", "known_error": "On insulators without a U in our tests, it told rightly whether a magnet has a net moment or is an antiferromagnet in 124 of 135, missed measured ordered moments by 0.4 μB on average, and gave an order to 9 of 22 that really have none. Its competing phases and elements may have used one too. Put on one zero, their energies agreed within 0.13 meV per atom in nine of ten, but about one magnetic run in fifty ended in another state."}, "notes": ["The moments are spins alone, and a site's is that within a sphere whose radius is about 0.4 of its atom's shortest bond.", "Without a U, the gap in r²SCAN+rVV10 of a compound with moments on an open d shell can be several times too narrow."], "caution": "Some of these results are doubtful; see the notes after them.", "values": {"magnetic_order": "antiferromagnetic", "kind_of_order_is_decided_in_this_method": true, "net_moment_μB_per_formula_unit": 0.0, "site_moments_μB": {"Mn": [4.03, -4.03]}, "list_of_orders": [{"order": "spins opposed in all of the Mn–Mn pairs at 3.12 Å, all at 6.81 Å and half at 7.16 Å", "energy_meV_per_magnetic_atom": -193}, {"order": "the ground state's order (spins opposed in all of the Mn–Mn pairs at 3.12 Å, none at 6.81 Å and all at 7.16 Å)", "energy_meV_per_magnetic_atom": -193}, {"order": "spins opposed in all of the Mn–Mn pairs at 3.12 Å, none at 6.81 Å and none at 7.16 Å", "energy_meV_per_magnetic_atom": -192}, {"order": "spins opposed in half of the Mn–Mn pairs at 3.12 Å, none at 6.81 Å and half at 7.16 Å", "energy_meV_per_magnetic_atom": -96}, {"order": "parallel spins", "energy_meV_per_magnetic_atom": 0}]}, "structure": {"cell": {"a": 6.86, "b": 12.575, "c": 6.055}, "sites": [["K", "8j", 0.1564, 0.3527, 0], ["Mn", "4a", 0, 0, 0.25], ["S", "8j", 0.195, 0.1035, 0]], "relaxed_in": "r²SCAN+rVV10", "starting_structure": "a measured one from the Crystallography Open Database"}, "measured": ["The measured magnetic order is antiferromagnetic, in an incommensurate cycloid, at 4 K, by neutron diffraction, on a single crystal (Bhutani et al., arXiv:1905.03318, 2019).", "A real order can be non-collinear, or repeat over a longer distance than any of the few arrangements that are calculated."], "ground_state": {"method": "r²SCAN+rVV10", "program": "dft", "energy_above_hull_meV_per_atom": 0}, "notes_on_the_results": {"notes": ["By their coarse meshes of k-points, the list's energies can be several meV off.", "Spins are opposed in all of the Mn–Mn pairs at 3.03 Å. The spins form alternating (011) layers, 2.7 Å apart.", "This is the lowest state found from eight collinear starts. The list's distances and energies, per Mn, are from rougher runs with fewer k-points, on the structure relaxed from parallel spins. With the two compared states relaxed and with the full k-points, this state lies 215 meV per Mn below parallel spins. The order that is lowest in the list has no final run to set against this one, so the pattern of the opposed spins is in doubt. The list leaves out further states, from −96 up."]}}